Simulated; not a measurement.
{"formula": "BaSr6Ir", "space_group": "C2/c", "property": "orbital make-up of the electronic states", "method": {"name": "r²SCAN, with Löwdin's projections of the states", "program": "our DFT code", "known_error": "In our tests on 61 crystals, our DFT code and VASP agreed within 0.05 eV on a centre and 1 point on a share nine times in ten, but another choice of orbitals often changes a share by 10 to 60% of itself, and typically moves a centre by 0.1 eV, or by 0.3 for an early metal's d and 0.7 for a metal's p."}, "notes": ["Our DFT code projects the states on free atoms' orbitals, made orthogonal by Löwdin's method, and our own script averages over energy, so counts and shares are approximate.", "The values leave out spin–orbit coupling.", "The remaining notes are on the crystal's structure and ground state.", "r²SCAN can give a metal moments that are too large, or that the real one lacks, and can choose the wrong order."], "caution": "Some of these results are doubtful; see the notes after them.", "structure": {"cell": {"a": 14.954, "b": 7.542, "c": 14.926, "beta": 102.37}, "sites": [["Ba", "4e", 0, 0.0942, 0.25], ["Sr", "8f", 0.0796, 0.405, 0.8985], ["Sr", "8f", 0.1514, 0.0665, 0.5375], ["Sr", "8f", 0.2145, 0.4127, 0.1677], ["Ir", "4c", 0.25, 0.25, 0]], "relaxed_in": "r²SCAN", "starting_structure": "a calculated one from the Alexandria database"}, "values": {"filled_shells": null, "shares_at_the_fermi_level_percent": null}, "ground_state": {"method": "r²SCAN", "program": "our DFT code", "energy_above_hull_meV_per_atom": 11, "magnetic_order": "ferromagnetic", "kind_of_order_is_decided_in_this_method": false}, "notes_on_the_results": {"notes": ["A run for this analysis departs from the ground state's: a moment differs by 0.58 μB. So one of the two isn't converged, or they are in different states. For that reason its figures, which follow, don't count as the crystal's values. Filled states per atom, of the shells that this analysis covers, with their centre, and in brackets their mean energies around the 10% and the 90% mark: Ba 5p, 6.0 electrons at −14.92 eV (−14.96 to −14.89); Ir 5d, 9.0 electrons at −1.89 eV (−2.01 to −1.54). Energies are from the Fermi level, and states are counted down to −12 eV, or −17 for Ba 5p. A shell may have gaps between its marks, and a little weight in a distant band can pull either one far out.", "A run for this analysis departs from the ground state's: a moment differs by 0.58 μB. So one of the two isn't converged, or they are in different states. For that reason its figures, which follow, don't count as the crystal's values. States at the Fermi level, per eV and per atom of each element: Ba 5d 1.172, Sr 4d 0.525 and Ir 5d 0.084. So the states there are 21% Ba 5d, 57% Sr 4d, 2% Ir 5d and 20% in other orbitals. The d shells of Ba and Sr are wide enough to take in part of their neighbours' states, so their shares can be too high. All the states, of both spins, per eV and atom: 0.691 at the Fermi level. Below it they average 0.719 over 0.3 eV and 0.729 over 1.5 eV, and above it 0.900 and 1.286. Within 1.5 eV of the Fermi level, and averaged over about 0.1 eV, that density is highest (1.56) at +1.45 eV. It is lowest (0.41) at the lower end of that range."]}, "run_times": {"this_property": ["Our DFT code, r²SCAN single point with density of states, 8 runs (16 atoms, 500-point k-mesh for the density of states, spin-polarised): from 11 min (108 k-points) to 21 min (256 k-points) on 16 vCPUs (AMD EPYC), summing to 2.1 h.", "Of these, the runs added for the analysis of the shells (methods run: r²SCAN) used 17 vCPU-hours.", "Of these, the runs added for the analysis of the Fermi level (methods run: r²SCAN) used 17 vCPU-hours.", "A calculation may also rest on runs that weren't added for it."]}}